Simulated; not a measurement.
{"formula": "Ba2PbTeO6", "space_group": "C2/m", "property": "effective masses", "method": {"name": "r²SCAN without spin–orbit coupling or phonons, as the bare bands' conductivity masses, averaged over each edge's carriers at 300 K", "program": "The DFT code and BoltzTraP2 26.3.1", "known_error": "Without spin–orbit coupling, masses in compounds of Tl, Pb, Bi, Po or At can be far off, and in our tests on two lead chalcogenides were about four times the measured ones or more."}, "notes": ["A carrier's mass is the harmonic mean over directions.", "The distance to the next band is the least at one k-point, among the states within 0.1 eV of the edge.", "Spin–orbit coupling on its heavy atoms can change the masses markedly.", "Coordinates of k are in the reciprocal axes of the conventional cell.", "The remaining notes are on the crystal's structure and ground state.", "The gap in r²SCAN is typically 20 to 30% too narrow, by our tests.", "With spin–orbit coupling a gap in r²SCAN is usually too narrow, so it needn't be nearer the real one than the gap without."], "values": {"electron_mass_mₑ": 0.43, "electron_masses_by_direction_mₑ": {"at 10° from the normal to the bc plane": 0.46, "across that direction": 0.42}, "electron_density_of_states_mass_mₑ": 0.53, "effective_density_of_conduction_states_at_300_K_per_cm3": 9.8e+18, "conduction_bottom_at": "zone-boundary point k = (0, 0, 0.5)", "distance_to_the_next_conduction_band_eV": 2.1, "hole_mass_mₑ": 0.88, "hole_masses_by_direction_mₑ": {"at 4° from c": 0.66, "along b": 0.68, "at 4° from the normal to the bc plane": 2.5}, "hole_density_of_states_mass_mₑ": 1.9, "effective_density_of_valence_states_at_300_K_per_cm3": 6.3e+19, "valence_top_at": "zone-boundary point k = (0.5, 0.5, −0.5)", "distance_to_the_next_valence_band_eV": 1.03}, "structure": {"cell": {"a": 10.538, "b": 6.073, "c": 6.198, "beta": 125.02}, "sites": [["Ba", "4i", 0.2474, 0, 0.7419], ["Pb", "2a", 0, 0, 0], ["Te", "2d", 0, 0.5, 0.5], ["O", "4i", 0.2816, 0, 0.2103], ["O", "8j", 0.0398, 0.2745, 0.3235]], "relaxed_in": "r²SCAN", "starting_structure": "a calculated one, made by putting other elements into a structure from the Materials Project or the Crystallography Open Database and relaxing it with the learned potential PET-OMat"}, "ground_state": {"method": "r²SCAN", "program": "dft", "energy_above_hull_meV_per_atom": 0, "magnetic_order": "none"}, "notes_on_the_results": {"notes": ["The remaining notes are on the crystal's structure and ground state.", "An estimate puts this formula's other structure higher. It rests on a stored DFT result in the DFT code's r²SCAN+rVV10, shifted by a fit to the scale of the DFT code's r²SCAN. Only the shift depends on a structure that a learned potential relaxed."]}, "run_times": {"this_property": ["r²SCAN single point with band energies (10 atoms, 60 k-points, bands at 100 k-points): 16 s on 4 vCPUs (Intel Xeon).", "r²SCAN single point with band energies, 4 runs (10 atoms, 60 k-points): from 5 s (bands at 320 k-points) to 16 s (bands at 262 k-points) on 16 vCPUs, summing to 48 s.", "BoltzTraP2, band interpolation and Boltzmann transport (10 atoms, 2 bands, 601 irreducible k-points): 6 s on 4 vCPUs (AMD EPYC).", "Together these used 14 vCPU-minutes."]}}